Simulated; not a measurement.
{"formula": "Ca3Al2Sn4", "space_group": "C2/m", "property": "plasma frequency and Fermi velocity", "method": {"name": "r²SCAN", "program": "The DFT code and BoltzTraP2 26.3.1", "known_error": "In our tests on 28 metals, its plasma frequencies missed the measured ones by 13% in the median and were mostly too high, most of all in the magnets Fe and FeSn, at 1.7 and 2.6 times the measured."}, "notes": ["BoltzTraP2 interpolated the bands from 15806 irreducible k-points. The sums over the Fermi surface are at 300 K, without spin–orbit coupling. The plasma frequency is Drude's, unscreened. All electrons are taken to have one mean free path λ, which isn't calculated. Correlations that make electrons heavier are left out."], "structure": {"cell": {"a": 12.812, "b": 4.399, "c": 9.243, "beta": 110.82}, "sites": [["Ca", "2a", 0, 0, 0], ["Ca", "4i", 0.3833, 0, 0.3115], ["Al", "4i", 0.2917, 0, 0.639], ["Sn", "4i", 0.0895, 0, 0.3838], ["Sn", "4i", 0.2985, 0, 0.9422]], "relaxed_in": "r²SCAN", "starting_structure": "a calculated one from the Alexandria database"}, "values": {"plasma_frequency_eV": 1.59, "rms_fermi_velocity_1e5_m_per_s": 4.16, "resistivity_times_mean_free_path_1e-16_ohm_m2": 88.4, "lowest_plasma_frequency_eV": 0.74, "highest_plasma_frequency_eV": 1.9, "resistivity_times_mean_free_path_along_best_axis_1e-16_ohm_m2": 63.2, "resistivity_times_mean_free_path_along_worst_axis_1e-16_ohm_m2": 331}, "ground_state": {"method": "r²SCAN", "program": "dft", "energy_above_hull_meV_per_atom": 40, "magnetic_order": "none"}, "notes_on_the_results": {"notes": ["The plasma frequency is 1.90 eV at 20° from [10−1], 1.86 along b and 0.74 along [101], with a root mean square of 1.59. On their own k-mesh, these sums have 0.15 states per eV and atom at the Fermi level.", "The resistivity times λ is 63.2 × 10⁻¹⁶ Ω m² at 20° from [10−1], 66.4 along b and 331 along [101], with a harmonic mean of 88.4."]}, "run_times": {"this_property": ["r²SCAN single point with band energies, 17 runs (9 atoms, 225 k-points): from 13 s (bands at 320 k-points) to 60 s (bands at 2,634 k-points) on 16 vCPUs, summing to 9.2 min.", "BoltzTraP2, band interpolation and Boltzmann transport, 4 runs (9 atoms, 4 bands): from 3 s (86 irreducible k-points) to 11 s (1,690 irreducible k-points) on 4 vCPUs (AMD EPYC), summing to 21 s.", "BoltzTraP2, band interpolation and Boltzmann transport, 2 runs (9 atoms, 4 bands): 72 s (5,305 irreducible k-points) and 17 min (15,806 irreducible k-points) on 32 vCPUs (AMD EPYC).", "Together these used 12 vCPU-hours."]}}